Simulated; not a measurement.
{"formula": "In2Ga3Sn", "space_group": "C2/c", "property": "orbital make-up of the electronic states", "method": {"name": "r²SCAN, with Löwdin's projections of the states", "program": "our DFT code", "known_error": "In our tests on 61 crystals, our DFT code and VASP agreed within 0.05 eV on a centre and 1 point on a share nine times in ten, but another choice of orbitals often changes a share by 10 to 60% of itself, and typically moves a centre by 0.1 eV, or by 0.3 for an early metal's d and 0.7 for a metal's p."}, "notes": ["Our DFT code projects the states on free atoms' orbitals, made orthogonal by Löwdin's method, and our own script averages over energy, so counts and shares are approximate.", "A shell's centre is the mean energy of the middle 80% of its filled states, over all its element's atoms, and its marks are the means around their 10% and 90% points. Its count includes its share of the bonds, so a formally empty shell has one too.", "Energies are from the Fermi level, and states are counted down to −17 eV. A shell may have gaps between its marks, so its centre is a mean and needn't be a level. Weight in a distant band can pull a mark far out, and the centre too.", "Densities of states are of both spins, and are converged to about 5%, except beside narrow peaks and in dips. Those at the Fermi level are averaged over about 0.1 eV, so beside a steep edge they take in its tail.", "The rest of the states lies in shells that aren't named, such as most elements' outer s, or in no orbital, as between the atoms.", "These states are calculated without spin–orbit coupling, which would split In 5p and Sn 5p.", "The remaining notes are on the crystal's structure and ground state.", "r²SCAN puts grey tin, the reference for Sn, about 0.1 eV per atom too far below white tin, the metal (against the real difference in Mehl et al., arXiv:2010.07168). So a metal's formation energy can be about 0.1 eV too high for each Sn atom, as our fit to measured intermetallics also finds, with a wide scatter. That changes its energy above the hull only where elemental Sn is a competing phase."], "caution": "The crystal's structure or ground state is in some doubt; see the notes after the results.", "values": {"filled_shells": {"In 5s": {"electrons_per_atom": 1.2, "centre_eV": -4.62, "lower_mark_eV": -8.8, "upper_mark_eV": -1.0}, "In 5p": {"electrons_per_atom": 1.6, "centre_eV": -4.1, "lower_mark_eV": -9.1, "upper_mark_eV": -0.7}, "Ga 4s": {"electrons_per_atom": 1.3, "centre_eV": -5.48, "lower_mark_eV": -9.6, "upper_mark_eV": -1.3}, "Ga 4p": {"electrons_per_atom": 1.9, "centre_eV": -3.88, "lower_mark_eV": -8.6, "upper_mark_eV": -0.6}, "Sn 5s": {"electrons_per_atom": 1.5, "centre_eV": -6.46, "lower_mark_eV": -9.8, "upper_mark_eV": -1.9}, "Sn 5p": {"electrons_per_atom": 2.2, "centre_eV": -3.18, "lower_mark_eV": -7.8, "upper_mark_eV": -0.5}}, "states_at_the_fermi_level_per_eV_per_atom": 0.4, "mean_states_per_eV_per_atom_in_ranges_from_the_fermi_level": {"−1.5 to 0 eV": 0.42, "−0.3 to 0 eV": 0.41, "0 to 0.3 eV": 0.43, "0 to 1.5 eV": 0.44}, "shares_at_the_fermi_level_percent": {"Ga 4p": 36, "In 5p": 20, "Sn 5p": 16, "Ga 4s": 12, "In 5s": 10, "Sn 5s": 3, "the rest": 2}, "states_at_the_fermi_level_per_eV_per_atom_of_its_element": {"In 5s": 0.12, "In 5p": 0.24, "Ga 4s": 0.096, "Ga 4p": 0.29, "Sn 5s": 0.076, "Sn 5p": 0.4}}, "structure": {"cell": {"a": 5.711, "b": 9.522, "c": 10.449, "beta": 106.41}, "sites": [["In", "8f", 0.0813, 0.113, 0.4057], ["Ga", "4e", 0, 0.8279, 0.25], ["Ga", "8f", 0.1014, 0.3651, 0.9574], ["Sn", "4e", 0, 0.4127, 0.25]], "relaxed_in": "r²SCAN", "starting_structure": "a calculated one from the Alexandria database"}, "ground_state": {"method": "r²SCAN", "program": "our DFT code", "energy_above_hull_meV_per_atom": 125, "magnetic_order": "none"}, "notes_on_the_results": {"notes": ["Within 1.5 eV of the Fermi level the density of states, per eV and atom and averaged over about 0.1 eV, is highest (0.48) at +0.90 eV. Within 1.5 eV of the Fermi level it is lowest (0.40) at −0.75 eV.", "The remaining notes are on the crystal's structure and ground state.", "Started from a learned potential's guess instead, DFT relaxes the crystal into another form, with space group C2/c and 22.68 Å³ per atom, which is 42 meV per atom lower, and which the energy above the hull doesn't count."]}, "run_times": {"this_property": ["Our DFT code, r²SCAN single point with density of states (12 atoms, 256 k-points, 1,372-point k-mesh for the density of states): 62 s on 16 vCPUs (AMD EPYC)."]}}